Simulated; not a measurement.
{"formula": "Sr5Al2F16", "space_group": "Ccce", "property": "refractive index and optical absorption", "method": {"name": "r²SCAN by independent particles, moved to HSE06's gap, without excitons, local fields, phonons or spin–orbit coupling", "program": "dft", "known_error": "In our tests on 54 crystals with direct gaps over 1.2 eV, it missed the refractive index measured below the gap by 3% on average, while Abbe numbers were about a quarter too high, and absorption near the edge was often only half the measured."}, "notes": ["The onsets rest on HSE06's gap, which is too narrow in such halides, and leave out excitons, which lower a real edge and so take back part of that error. In our tests on five, that gap lay from 1.5 eV under the measured edge of absorption to 0.3 above it.", "The remaining notes are on the crystal's structure and ground state.", "The gap of a halide in r²SCAN is typically 25 to 35% too narrow, by our tests."], "values": {"refractive_index_at_long_wavelengths": 1.43, "electronic_permittivity": 2.06, "refractive_index_at_589_nm": 1.44, "birefringence_at_long_wavelengths": 0.006, "birefringence_at_589_nm": 0.006, "abbe_number": 120, "onset_of_direct_absorption_at_1_per_μm_eV": 9.46, "onset_above_band_gap_eV": 0.17, "onset_of_direct_absorption_at_10_per_μm_eV": 10.35, "direct_absorption_at_589_nm_per_μm": 0, "efficiency_of_an_ideal_solar_cell_0.5_μm_thick_by_direct_absorption_percent": 0.0}, "structure": {"origin_choice": 2, "cell": {"a": 7.458, "b": 12.485, "c": 14.089}, "sites": [["Sr", "4a", 0, 0.25, 0.25], ["Sr", "8g", 0, 0.25, 0.5332], ["Sr", "8h", 0.25, 0, 0.1223], ["Al", "8h", 0.25, 0, 0.3711], ["F", "16i", 0.0494, 0.0838, 0.8715], ["F", "16i", 0.148, 0.081, 0.4623], ["F", "16i", 0.164, 0.0841, 0.2792], ["F", "16i", 0.1906, 0.1979, 0.1038]], "relaxed_in": "r²SCAN", "starting_structure": "a measured one from the Crystallography Open Database"}, "ground_state": {"method": "r²SCAN", "program": "dft", "energy_above_hull_meV_per_atom": 0, "magnetic_order": "none"}, "notes_on_the_results": {"notes": ["Every transition is moved up by 1.36 eV, which makes the least direct gap 9.29 eV, as in HSE06. That is also its band gap.", "The transition across r²SCAN's least direct gap, at Γ, is forbidden or nearly so: its Kane energy 2|p|²/m is under 0.01 eV. The first transition at that point whose mean Kane energy is 1 eV or more lies 0.12 eV higher.", "Some polarisation reaches 1 per μm at 9.42 eV, and at 9.51 eV all of them do, a spread of 0.10 eV. By axis, it is first reached at 9.49 eV along a, 9.42 eV along b and 9.51 eV along c.", "Up to 16 eV, the mean ε₂, smoothed, has a peak of 2.4 at 13.1 eV."]}, "run_times": {"this_property": ["HSE06 single point (46 atoms, 12 k-points): 93 s on 32 vCPUs (Intel Xeon).", "r²SCAN single point with independent-particle optics, 2 runs (46 atoms, 32 k-points): 26 s (1 k-point for the optics, 162 empty bands) and 8.4 min (219 empty bands) on 16 vCPUs (AMD EPYC).", "Together these used 3.2 vCPU-hours."]}}